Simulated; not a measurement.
{"step": "RuCp2* → Ru(cyclo[CCHCHCHCH])(Cp)* + H*", "covered_by": "H*, 12 in the cell, or 7.5 a nm²", "abbreviations": {"Cp": "cyclopentadienyl, C5H5"}, "face": "Ru(0001)", "about": "Part of a network of reactions for the thermal atomic layer deposition of Ru on itself. The slab was cut from the crystal at rev-vdW-DF2's lattice (a = 2.711, c = 4.276 Å), and is 6.4 Å thick, with its lowest 50% of atoms held. In rev-vdW-DF2's tests of this slab with Cl, CO and an adatom, a finer k-mesh than the energies' moved an energy of adsorption by up to 0.01 eV (0.5%), a wider cell (where the site was the same) by 0.01 eV (0.6%), and more held layers by 0.07 eV (3.3%), where the percentages are of those energies' mean size.", "method": "Plane-wave PAW DFT in our DFT code. rev-vdW-DF2 made the structures and vibrations, from starts that learned potentials proposed, and r²SCAN+rVV10, optB88-vdW and RPBE are single points on those structures. optB88-vdW is close kin to rev-vdW-DF2, so their agreement shows little. RPBE has no dispersion, so it binds large fragments too weakly, to the slab and to each other. A star marks what is adsorbed. Energies are electronic, with no zero-point energy unless they say so. PET-MAD ran with D3 dispersion. The slab is Ru100, with its lowest 50 atoms held, in a cell of 1.59 nm² by 27.5 Å, with a dipole correction. Its k-mesh is 2×2 shifted for structures and 3×3 shifted for energies, which are extrapolated from a Gaussian smearing of 0.2 eV. Each energy had a search for lower electronic states. rev-vdW-DF2's also tested for a magnet, and the other methods have spin only where it found one. In a bond or a structure the slab's atoms are marked (s) and the layer's (l), and z is from the slab's highest atom under the layer alone. Atoms count as bonded within 1.22 times the sum of their covalent radii plus 0.1 Å, and hollows of different stacking aren't told apart. Wavenumbers are with the slab held still, so by the reduced mass the stretch of a bond to one of its atoms is too low, by up to about half where that atom is much the lighter. The layer is held still too, so the stretch of a heavy atom's bond to one of its light atoms can be several times too low. The layer's copies are spectators, and whatever the equation names is added to them. Every structure has that same count, which stay whole on the slab but are arranged anew, and its energy is taken against the layer alone, as its own search arranged it, which needn't be the lowest way. What is added can squeeze the spectators into the rest of a small cell, which can cost more than on a wide face at this coverage. Only a metal atom that is added, bare or in a complex, may bond to spectators, and not if one of its ligands is their like. Any other bond to one counts as another species, and so as another step. Whether such a layer would form, or last at a process's temperature, isn't tested here. Each reactant and product is at its lowest found, in a cell of its own with the whole layer. But RuCp2* was sought by landing the free molecule, so a lower form may lie behind a barrier. A path may pass through such a form, and the values still count from the given one.", "the_layer_alone_in_rev-vdW-DF2": {"copies_by_their_bonds": {"H to 3 Ru": 12}}, "search": "The learned potential PET-MAD began 18 scans and 40 guesses with the bonds half made, tried tops in 64 further arrangements of the spectators, and refined the lowest. DFT tried 3 of its lowest paths, and a lower one may exist. Moves between sites, of the spectators too, are taken to be faster than the step.", "known_errors": ["Against 15 barriers of small molecules on Ru, Rh, Ir and NiAl, derived from measurements (three are those of functionals that match molecular beams, one of them RPBE), the mean absolute error was 0.41 eV (46% of the mean size) in rev-vdW-DF2, 0.50 (55%) in r²SCAN+rVV10, 0.35 (39%) in optB88-vdW and 0.16 (18%) in RPBE. On average rev-vdW-DF2 put the 7 from the gas 0.56 eV (77%) too low, the 5 splittings on the surface 0.29 eV (31%) too low and the 3 recombinations 0.28 eV (22%) too high. In rev-vdW-DF2, 29 differences between them of over 0.2 eV (0.87 on average) were 58% off, and 86% had the right sign. So rev-vdW-DF2 missed our pass mark (0.2 eV and 25%, with differences under 50% off and 85% right in sign). RPBE met it. Trends between faces are barely tested. No measured case had a halogen, a precursor or a large ligand, or was on Mo or a silicide.", "In all 26 whole reactions that were checked against tabulated enthalpies (of metal halides, carbonyls and RuO₄), all four methods put the way from the gaseous precursor to the film too far uphill, by a mean 1.6 to 1.9 eV a molecule (47% to 57% of the mean size). Their spread doesn't show this error, and how it's shared among the steps is unknown.", "That check is of clean faces. Among spectators only two values were checked, water's binding among O on Ru and CO's barrier to burning among O on Rh (with 0.44 of a layer, against the measured 0.5), and the mean absolute error was 0.18 eV (20% of the mean size) in rev-vdW-DF2, 0.33 (37%) in r²SCAN+rVV10, 0.18 (21%) in optB88-vdW and 0.27 (30%) in RPBE. These are too few for a pass.", "A lower arrangement may exist. A fragment that is no step's reactant has seldom had such a start.", "Of 161 random states and tops on covered faces, a search twice as long from another seed found one lower by over 0.1 eV for 29 (18%), by 1.12 eV at most, and only a higher one for 25. It found one for 1 of the 2 that had none.", "In 14 random cases with no spin in the narrower cells, VASP's r²SCAN+rVV10 gave the saddles' heights over their two ends within 0.008 eV of this program's on average (1.0% of their mean size), and 0.04 eV at worst."], "outcome": "The top is a saddle that was converged on DFT's forces, with a negative curvature along its mode. DFT relaxations from its two sides gave the structures before and after it. Those could stop at 0.05 eV/Å, so either may be a shelf and no true minimum.", "top_above_the_reactants_eV": {"covered": {"rev-vdW-DF2": 0.2, "r²SCAN+rVV10": 0.23, "optB88-vdW": 0.25, "RPBE": 0.19, "range": "0.06 eV, 28% of their mean size (0.05 eV without RPBE)"}, "clean": {"rev-vdW-DF2": 0.27, "r²SCAN+rVV10": 0.28, "optB88-vdW": 0.31, "RPBE": 0.23}}, "top_above_the_free_molecule_eV": {"covered": {"rev-vdW-DF2": -0.83, "r²SCAN+rVV10": -1.12, "optB88-vdW": -0.74, "RPBE": 0.84, "range": "1.96 eV, 222% of their mean size (0.38 eV without RPBE)", "signs": "differ, but only by RPBE's"}, "clean": {"rev-vdW-DF2": -0.85, "r²SCAN+rVV10": -1.15, "optB88-vdW": -0.76, "RPBE": 0.75}}, "rise_of_the_top_from_the_clean_face_eV": {"rev-vdW-DF2": 0.03, "r²SCAN+rVV10": 0.04, "optB88-vdW": 0.01, "RPBE": 0.08, "range": "0.07 eV, of values near zero (0.03 eV without RPBE)", "signs": "too near zero to tell"}, "rates": {"about": "By transition-state theory, at kT/h over the highest in free energy of the top and the two sides, with no tunnelling, diffusion or count of equivalent paths. Where two fragments meet, a constant is per site, and is to be multiplied by both coverages. The adsorbate's atoms vibrate harmonically on a rigid slab, with imaginary modes and those under 50 cm⁻¹ raised to that, which understates the entropy of what is loosely bound. They leave out the layer's own vibrations and the entropy of its arrangements. The products apart have no energy here, so no rise to them is counted.", "°C": [200, 300, 400], "forward": {"rev-vdW-DF2_zero_point_change_to_the_top_eV": -0.15, "rev-vdW-DF2_prefactor_over_the_top_at_300_°C_per_s": "2.7e+12", "log10_rate_constant_per_s": {"rev-vdW-DF2": [11.8, 12.0, 12.1], "r²SCAN+rVV10": [11.6, 11.8, 11.9], "optB88-vdW": [11.3, 11.5, 11.7], "RPBE": [11.9, 12.1, 12.2], "range": [0.6, 0.6, 0.5], "range_without_RPBE": [0.5, 0.5, 0.4]}}, "from_the_gas": {"about": "Of an ideal gas that is trapped at every collision, and then either leaves or takes this step, on 15 sites a nm². It assumes a free way to where the path begins, which may be a ready hole in the layer, so the real chance may be orders of magnitude lower.", "collisions_per_site_and_s_at_10_Pa": [5300.0, 4800.0, 4500.0], "log10_chance_per_collision_if_the_way_in_is_free": {"rev-vdW-DF2": [0.0, 0.0, 0.0], "r²SCAN+rVV10": [0.0, 0.0, 0.0], "optB88-vdW": [0.0, 0.0, 0.0], "RPBE": [-11.4, -9.9, -8.8], "range": [11.4, 9.9, 8.8], "range_without_RPBE": [0.0, 0.0, 0.0]}}}, "in_rev-vdW-DF2": {"apart": {"RuCp2*": "C to 1 Ru (×3)", "H*": "H to 3 Ru"}, "along_the_path": {"before": {"eV_against_the_top_on_the_structures_mesh": -0.17, "parting_C2–H3_Å": 1.16, "bonded": "C to 1 Ru (×3); H to 1 Ru"}, "top": {"eV_against_the_top_on_the_structures_mesh": 0.0, "parting_C2–H3_Å": 1.51, "bonded": "C to 3 Ru; H to 1 Ru; C to 1 Ru (×2)"}, "after": {"eV_against_the_top_on_the_structures_mesh": -0.8, "parting_C2–H3_Å": 2.69, "bonded": "C to 3 Ru; H to 3 Ru; C to 1 Ru (×2)"}}, "at_the_top": {"bonds_to_the_slab_Å": {"C2–Ru(s)": [2.09, 2.43, 2.44], "H3–Ru(s)": [1.69], "C4–Ru(s)": [2.42], "C10–Ru(s)": [2.42]}, "own_bonds_Å": {"Ru1–C2": 2.23, "Ru1–C4": 2.19, "C2–C4": 1.5, "Ru1–C6": 2.19, "C4–C6": 1.44, "Ru1–C8": 2.19, "C6–C8": 1.42, "Ru1–C10": 2.19, "C2–C10": 1.5, "C8–C10": 1.44, "Ru1–C12": 2.2, "Ru1–C14": 2.19, "C12–C14": 1.43, "Ru1–C16": 2.18, "C14–C16": 1.43, "Ru1–C18": 2.19, "C16–C18": 1.44, "Ru1–C20": 2.19, "C12–C20": 1.43, "C18–C20": 1.43}, "bader_charge_e": -0.08, "bader_charges_e": {"Ru1": 0.65, "C2": -0.31, "C4": -0.21, "C6": -0.09, "C8": -0.09, "C10": -0.21, "C12": -0.1, "C14": -0.1, "C16": -0.1, "C18": -0.1, "C20": -0.1}, "work_function_eV": {"the_layer_alone": 5.31, "with_it": 4.21}, "wavenumbers_cm-1": "790i 28 32 41 69 70 141 144 196 201 330 371 381 401 402 431 453 519 541 583 588 733 743 780 783 801 811 815 817 821 831 857 878 887 916 988 989 1001 1037 1041 1042 1048 1051 1100 1223 1240 1279 1341 1343 1346 1376 1398 1399 1657 3095 3101 3123 3132 3133 3139 3144 3146 3154", "to_the_nearest_spectators_Å": ["H11–H(l) 2.37", "H5–H(l) 2.38", "H3–H(l) 3.17"], "structure_Å": "Ru1 0.00 0.00 3.90; C2 0.30 0.16 1.70; H3 -0.97 -0.66 1.73; C4 0.27 1.51 2.35; H5 -0.55 2.22 2.29; C6 1.36 1.60 3.28; H7 1.61 2.49 3.86; C8 2.07 0.37 3.29; H9 2.96 0.14 3.88; C10 1.45 -0.53 2.36; H11 1.65 -1.60 2.31; C12 -2.03 -0.64 4.45; H13 -2.86 -0.65 3.74; C14 -1.64 0.47 5.27; H15 -2.13 1.44 5.31; C16 -0.49 0.07 6.03; H17 0.05 0.68 6.74; C18 -0.17 -1.28 5.67; H19 0.65 -1.87 6.07; C20 -1.12 -1.71 4.69; H21 -1.14 -2.69 4.20; Ru(s) 1.91 -0.45 -0.02; Ru(s) 0.55 1.87 -0.03; Ru(s) -0.82 -0.47 0.05; H(l) 1.85 -3.59 1.03; H(l) -2.16 3.46 1.05; H(l) -3.51 1.11 1.05"}}, "notes": ["In RPBE the reactant lies above the free molecule at this structure, so barriers and rates from that state mean little there."], "doubts": ["The barrier to getting through the layer from the gas has no estimate here, and may be what limits this step."], "run_times": ["a search for a fragment's layers with the learned potential PET-MAD (138 atoms): 2,236 s on 16 vCPUs (AMD EPYC).", "anneals by molecular dynamics, and relaxations with a learned potential, and not DFT (112 atoms): 96 s on one shared H100.", "relaxations with a learned potential, and not DFT (112 atoms): 1 s on one shared H100.", "rev-vdW-DF2 relaxation of a slab in our DFT code, 4 runs (112 atoms): 59 to 76 s each on 16 vCPUs (AMD EPYC).", "rev-vdW-DF2 single point on a slab in our DFT code, with a search for lower electronic states, 4 runs (112 to 133 atoms): 43 to 847 s each on 16 vCPUs (AMD EPYC).", "a search for a fragment's poses with the learned potential PET-MAD (121 atoms): 428 s on 16 vCPUs (AMD EPYC).", "a search for a step's saddles with the learned potential PET-MAD, 2 runs (121 to 133 atoms): 1,082 to 1,653 s each on 16 vCPUs (AMD EPYC).", "a search for a fragment's poses among spectators with the learned potential PET-MAD (133 atoms): 341 s on 16 vCPUs (AMD EPYC).", "rev-vdW-DF2 search for a saddle and its ends in our DFT code, with the learned potential PET-MAD choosing the steps (133 atoms): 1,764 s on 16 vCPUs (AMD EPYC).", "r²SCAN+rVV10 single point on a slab in our DFT code, with a search for lower electronic states, 2 runs (112 to 133 atoms): 309 to 320 s each on 16 vCPUs (AMD EPYC).", "optB88-vdW single point on a slab in our DFT code, with a search for lower electronic states, 2 runs (112 to 133 atoms): 93 to 160 s each on 16 vCPUs (AMD EPYC).", "RPBE single point on a slab in our DFT code, with a search for lower electronic states, 2 runs (112 to 133 atoms): 63 to 88 s each on 16 vCPUs (AMD EPYC).", "rev-vdW-DF2 force constants of an adsorbate by finite differences in our DFT code, 4 runs (133 atoms): 1,118 to 1,592 s each on 16 vCPUs (AMD EPYC)."]}